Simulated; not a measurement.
{"formula": "MnVTe4", "space_group": "P2/m", "property": "one free layer's structure and bands, and the energy to peel it off the crystal", "method": {"name": "r²SCAN+rVV10", "program": "dft", "known_error": "Layers with moments or a Hubbard U are all but untested against measurement, and in our tests of r²SCAN+rVV10 on others its exfoliation energies lay within the wide scatter of measurements for three crystals and 35% under the one measurement for a fourth, and of gapless layers only graphene has been compared, whose work function it put 0.3 eV too low."}, "notes": ["The layer's values leave out spin–orbit coupling.", "The free layer keeps the order of spins that it has within the crystal, and no other was tried.", "r²SCAN can give a metal moments that the real one lacks, so the layer's may be false, and so may the bands that it has with them.", "The shortest contact between the crystal's layers is Te–Te.", "The layer was relaxed with about 14 Å of vacuum between its images, keeping its symmetry, and wasn't tested for distortions or unstable vibrations. Its cell is converged to about 0.3% by its stress, with any steps made between relaxations in fixed cells.", "The space group and the ground state are the bulk crystal's, as are the sizes of the errors in the later notes, though their warnings about the method hold for the layer too.", "The remaining notes are on the crystal's structure and ground state.", "r²SCAN+rVV10 can give a metal moments that are too large, or that the real one lacks, and can choose the wrong order."], "caution": "Some of these results are doubtful; see the notes after them.", "values": {"exfoliation_energy_meV_per_Å2": 22.4, "exfoliation_energy_meV_per_atom": 92, "exfoliation_energy_from_a_better_stacking_meV_per_Å2": 23.8, "layer_band_gap_eV": 0.0, "layer_states_at_fermi_level_per_eV_per_atom": 0.3, "layer_work_function_eV": 5.1, "layer_magnetic_order": "ferromagnetic", "layer_net_moment_μB_per_formula_unit": 4.47, "layer_thickness_between_outermost_nuclei_Å": 3.29, "layer_strain_when_freed_percent": {"least": -1.2, "greatest": -0.9}, "layer_spacing_in_the_crystal_Å": 6.51, "shortest_contact_between_layers_Å": 3.92}, "structure": {"free_layer": {"layer_group_in_its_standard_setting": "p2/m11", "cell": {"a": 3.664, "b": 6.585, "gamma": 90.0}, "columns": ["element", "x", "y", "height_Å", "moment_within_its_sphere_μB"], "atoms": [["Mn", 0.0, 0.0, 0.0, 3.48], ["V", 0.5, 0.5, 0.0, 1.72], ["Te", 0.0, 0.3285, -1.647, -0.18], ["Te", 0.5, 0.8353, -1.624, -0.15], ["Te", 0.5, 0.1647, 1.624, -0.15], ["Te", 0.0, 0.6715, 1.647, -0.18]], "relaxed_in": "r²SCAN+rVV10"}, "bulk_crystal": {"cell": {"a": 6.665, "b": 3.697, "c": 6.858, "beta": 108.27}, "sites": [["Mn", "1a", 0, 0, 0], ["V", "1e", 0.5, 0.5, 0], ["Te", "2m", 0.2489, 0, 0.7514], ["Te", "2n", 0.2466, 0.5, 0.2458]], "relaxed_in": "r²SCAN+rVV10", "starting_structure": "a calculated one from the Alexandria database"}}, "ground_state": {"method": "r²SCAN+rVV10", "program": "dft", "energy_above_hull_meV_per_atom": 49, "magnetic_order": "ferromagnetic"}, "notes_on_the_results": {"notes": ["By an estimate from runs of rigid layers, the crystal would gain 1.4 meV/Å² by sliding its layers to another stacking."]}, "run_times": {"this_property": ["r²SCAN+rVV10 single point, 11 runs (6 atoms, spin-polarised): from 9 s (135 k-points, cell with vacuum) to 76 s (1,350 k-points) on 16 vCPUs (AMD EPYC), summing to 7.6 min.", "r²SCAN+rVV10 relaxation in a fixed cell, 4 runs (6 atoms, 135 k-points, spin-polarised, cell with vacuum): from 16 s to 33 s (both of those: 4 steps) on 16 vCPUs (AMD EPYC), summing to 92 s.", "r²SCAN+rVV10 single point with band energies (6 atoms, 135 k-points, bands at 176 k-points, spin-polarised, cell with vacuum): 24 s on 16 vCPUs (AMD EPYC).", "Together these used 2.5 vCPU-hours."]}}